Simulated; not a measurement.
{"material": "Si₀.₇₅Ge₀.₂₅/Si₀.₀₃₁₂₅Ge₀.₉₆₈₇₅ on Si₀.₇₅Ge₀.₂₅(001)", "family": "junctions of silicon, germanium and tin", "design": {"substrate": "Si0.75Ge0.25", "face": "001", "first": "Si0.75Ge0.25", "second": "Si0.03125Ge0.96875"}, "junction": "Si₀.₇₅Ge₀.₂₅/Si₀.₀₃₁₂₅Ge₀.₉₆₈₇₅ on Si₀.₇₅Ge₀.₂₅(001)", "substrate": "Si0.75Ge0.25", "face": "001", "method": "VASP. Each layer is strained to the substrate's lattice and relaxed in r²SCAN+rVV10. Its band edges are HSE06's, plus the shift that spin–orbit coupling gives the valence edge in r²SCAN. A superlattice of the two, relaxed in r²SCAN, lines them up. An alloy's conduction edge is the centre of its lowest unfolded valley. Its valence edge comes from the centre of its cell's three top levels, split again by the standard three-band formula, with its parents' calculated splitting under this strain and the cell's own strength of spin–orbit coupling.", "check_against_measurements": {"summary": "Against 19 measured junctions on (001), the barrier for holes missed by 0.10 eV on average, which passed narrowly. Most were measured by only one laboratory each, 17 have pure silicon as one side, and only three differ in tin, by up to 10%. The four barriers for electrons all join silicon to alloys with at most 35% germanium, so those in germanium-rich or tin alloys are unchecked, as are junctions of germanium with its tin alloys, the (110) face and the gaps.", "properties": {"barrier for holes": {"bar": "met", "least_change_taken_as_resolved": "0.2 eV"}, "barrier for electrons": {"bar": "missed, with only four measured junctions against the six needed, though those were 0.05 eV off on average", "least_change_taken_as_resolved": "0.2 eV"}}}, "limits": "The atoms are at rest and the interfaces abrupt. Each layer is taken as coherent and uniform, whether or not it could be grown so. This method's gaps are mostly too small, by up to about 0.3 eV in cubic III–V compounds, 0.5 in cubic II–VI ones and 0.9 in ZnO, so it can close a narrow gap that is really open. Against the centre of the top levels in cells of 256 atoms, in r²SCAN without spin–orbit coupling, an alloy's valence edge was mostly within 0.04 eV, but up to 0.12 too low in alloys of very unlike anions, whose highest, partly localised level lay up to 0.18 above it. The small cell also mixes the valleys, so the conduction edge can lie 0.3 eV above the cell's lowest level, and is then uncertain by about 0.1.", "definition": "A barrier is the step in energy that a carrier meets in passing from the first layer into the second, as the mean of the superlattice's two interfaces. For electrons it is the second layer's conduction edge less the first's, and for holes the first layer's valence edge less the second's.", "barriers_eV": {"HSE06": {"electrons": 0.331, "holes": -0.693}, "HSE06 with spin–orbit coupling": {"electrons": 0.331, "holes": -0.748}}, "alignment_as_calculated": "of type II, with electrons in the first layer and holes in the second, whose edges lie 0.27 eV apart", "first_layer": {"material": "Si0.75Ge0.25", "cell": "one special quasirandom structure of 32 atoms", "unstrained_a_by_Vegards_law_A": 5.486, "mean_strain_in_plane_percent": 0.0, "strain_along_growth_axis_percent": -0.18, "mean_tensile_stress_in_plane_GPa": 0.2, "mean_bond_lengths_A": {"Ge–Ge": 2.429, "Si–Ge": 2.39, "Si–Si": 2.358}, "band_gap_eV": {"HSE06": 1.059, "HSE06 with spin–orbit coupling": 1.02}, "HSE06_valleys_above_conduction_edge_eV": {"Δ": [0.03, 0.04, 0.0], "X": [0.12, 0.16, 0.09], "L": [0.78, 0.79, 0.78, 0.79], "Γ": [2.09]}, "splitting_of_top_two_valence_bands_from_its_parents_under_this_strain_eV": 0.0, "small_cells_own_highest_level_above_the_valence_edge_eV": 0.005, "structure_before_relaxing": {"cell_A": [[7.758, 0.0, 0.0], [0.0, 7.758, 0.0], [0.0, 0.0, 10.972]], "symbols": ["Si", "Si", "Si", "Ge", "Ge", "Si", "Si", "Si", "Si", "Si", "Si", "Si", "Ge", "Si", "Ge", "Si", "Si", "Si", "Si", "Si", "Ge", "Si", "Si", "Si", "Si", "Ge", "Ge", "Si", "Si", "Ge", "Si", "Si"], "positions_A": [[0.0, 0.0, 0.686], [1.94, 0.0, 2.057], [1.94, 1.94, 3.429], [0.0, 1.94, 4.8], [0.0, 0.0, 6.172], [1.94, 0.0, 7.543], [1.94, 1.94, 8.915], [0.0, 1.94, 10.286], [0.0, 3.879, 0.686], [1.94, 3.879, 2.057], [1.94, 5.819, 3.429], [0.0, 5.819, 4.8], [0.0, 3.879, 6.172], [1.94, 3.879, 7.543], [1.94, 5.819, 8.915], [0.0, 5.819, 10.286], [3.879, 0.0, 0.686], [5.819, 0.0, 2.057], [5.819, 1.94, 3.429], [3.879, 1.94, 4.8], [3.879, 0.0, 6.172], [5.819, 0.0, 7.543], [5.819, 1.94, 8.915], [3.879, 1.94, 10.286], [3.879, 3.879, 0.686], [5.819, 3.879, 2.057], [5.819, 5.819, 3.429], [3.879, 5.819, 4.8], [3.879, 3.879, 6.172], [5.819, 3.879, 7.543], [5.819, 5.819, 8.915], [3.879, 5.819, 10.286]]}, "structure_after_relaxing": {"cell_A": [[7.758, 0.0, 0.0], [0.0, 7.758, 0.0], [0.0, 0.0, 10.953]], "symbols": ["Si", "Si", "Si", "Ge", "Ge", "Si", "Si", "Si", "Si", "Si", "Si", "Si", "Ge", "Si", "Ge", "Si", "Si", "Si", "Si", "Si", "Ge", "Si", "Si", "Si", "Si", "Ge", "Ge", "Si", "Si", "Ge", "Si", "Si"], "positions_A": [[0.004, 0.008, 0.691], [1.947, -0.003, 2.044], [1.967, 1.939, 3.381], [0.002, 1.931, 4.744], [0.004, -0.018, 6.189], [1.944, 0.024, 7.559], [1.944, 1.939, 8.907], [0.011, 1.937, 10.267], [0.024, 3.873, 0.664], [1.943, 3.882, 2.037], [1.944, 5.82, 3.403], [0.031, 5.826, 4.774], [0.025, 3.896, 6.16], [1.967, 3.855, 7.538], [1.947, 5.819, 8.914], [-0.016, 5.822, 10.293], [3.875, 0.003, 0.685], [5.811, 0.023, 2.03], [5.79, 1.919, 3.407], [3.874, 1.955, 4.767], [3.875, 0.006, 6.167], [5.814, -0.003, 7.576], [5.816, 1.92, 8.933], [3.87, 1.933, 10.272], [3.856, 3.877, 0.659], [5.816, 3.854, 2.023], [5.815, 5.84, 3.431], [3.848, 5.802, 4.793], [3.855, 3.872, 6.14], [5.789, 3.883, 7.554], [5.812, 5.839, 8.94], [3.896, 5.826, 10.298]]}}, "second_layer": {"material": "Si0.03125Ge0.96875", "cell": "one special quasirandom structure of 32 atoms", "unstrained_a_by_Vegards_law_A": 5.643, "mean_strain_in_plane_percent": -2.78, "strain_along_growth_axis_percent": 2.05, "mean_tensile_stress_in_plane_GPa": -4.5, "mean_bond_lengths_A": {"Ge–Ge": 2.418, "Si–Ge": 2.38}, "band_gap_eV": {"HSE06": 0.698, "HSE06 with spin–orbit coupling": 0.603}, "HSE06_valleys_above_conduction_edge_eV": {"Δ": [0.0, 0.0, 0.47], "L": [0.08, 0.08, 0.08, 0.08], "X": [0.19, 0.19, 0.61], "Γ": [0.51]}, "splitting_of_top_two_valence_bands_from_its_parents_under_this_strain_eV": 0.142, "small_cells_own_highest_level_above_the_valence_edge_eV": 0.002, "structure_before_relaxing": {"cell_A": [[7.758, 0.0, 0.0], [0.0, 7.758, 0.0], [0.0, 0.0, 11.589]], "symbols": ["Si", "Ge", "Ge", "Ge", "Ge", "Ge", "Ge", "Ge", "Ge", "Ge", "Ge", "Ge", "Ge", "Ge", "Ge", "Ge", "Ge", "Ge", "Ge", "Ge", "Ge", "Ge", "Ge", "Ge", "Ge", "Ge", "Ge", "Ge", "Ge", "Ge", "Ge", "Ge"], "positions_A": [[0.0, 0.0, 0.724], [1.94, 0.0, 2.173], [1.94, 1.94, 3.622], [0.0, 1.94, 5.07], [0.0, 0.0, 6.519], [1.94, 0.0, 7.968], [1.94, 1.94, 9.416], [0.0, 1.94, 10.865], [0.0, 3.879, 0.724], [1.94, 3.879, 2.173], [1.94, 5.819, 3.622], [0.0, 5.819, 5.07], [0.0, 3.879, 6.519], [1.94, 3.879, 7.968], [1.94, 5.819, 9.416], [0.0, 5.819, 10.865], [3.879, 0.0, 0.724], [5.819, 0.0, 2.173], [5.819, 1.94, 3.622], [3.879, 1.94, 5.07], [3.879, 0.0, 6.519], [5.819, 0.0, 7.968], [5.819, 1.94, 9.416], [3.879, 1.94, 10.865], [3.879, 3.879, 0.724], [5.819, 3.879, 2.173], [5.819, 5.819, 3.622], [3.879, 5.819, 5.07], [3.879, 3.879, 6.519], [5.819, 3.879, 7.968], [5.819, 5.819, 9.416], [3.879, 5.819, 10.865]]}, "structure_after_relaxing": {"cell_A": [[7.758, 0.0, 0.0], [0.0, 7.758, 0.0], [0.0, 0.0, 11.517]], "symbols": ["Si", "Ge", "Ge", "Ge", "Ge", "Ge", "Ge", "Ge", "Ge", "Ge", "Ge", "Ge", "Ge", "Ge", "Ge", "Ge", "Ge", "Ge", "Ge", "Ge", "Ge", "Ge", "Ge", "Ge", "Ge", "Ge", "Ge", "Ge", "Ge", "Ge", "Ge", "Ge"], "positions_A": [[-0.0, -0.0, 0.72], [1.912, 0.0, 2.136], [1.936, 1.935, 3.593], [0.0, 1.939, 5.038], [0.0, -0.0, 6.478], [1.939, 0.0, 7.919], [1.935, 1.936, 9.364], [-0.0, 1.912, 10.821], [0.0, 3.879, 0.72], [1.939, 3.879, 2.16], [1.936, 5.824, 3.593], [-0.0, 5.819, 5.038], [-0.0, 3.879, 6.477], [1.935, 3.879, 7.924], [1.935, 5.822, 9.364], [0.0, 5.846, 10.821], [3.879, 0.0, 0.72], [5.846, -0.0, 2.136], [5.822, 1.935, 3.593], [3.879, 1.935, 5.033], [3.879, -0.0, 6.479], [5.819, 0.0, 7.919], [5.824, 1.936, 9.364], [3.879, 1.939, 10.796], [3.879, 3.879, 0.72], [5.819, 3.879, 2.16], [5.822, 5.824, 3.593], [3.879, 5.823, 5.033], [3.879, 3.879, 6.478], [5.823, 3.879, 7.924], [5.824, 5.822, 9.364], [3.879, 5.819, 10.796]]}}, "superlattice_before_relaxing": {"cell_A": [[7.758, 0.0, 0.0], [0.0, 7.758, 0.0], [0.0, 0.0, 33.704]], "symbols": ["Si", "Si", "Si", "Ge", "Ge", "Si", "Si", "Si", "Si", "Si", "Si", "Si", "Ge", "Si", "Ge", "Si", "Si", "Si", "Si", "Si", "Ge", "Si", "Si", "Si", "Si", "Ge", "Ge", "Si", "Si", "Ge", "Si", "Si", "Si", "Si", "Si", "Ge", "Si", "Si", "Si", "Si", "Si", "Si", "Si", "Si", "Si", "Ge", "Ge", "Si", "Si", "Ge", "Ge", "Ge", "Ge", "Ge", "Ge", "Ge", "Ge", "Ge", "Ge", "Ge", "Ge", "Ge", "Ge", "Ge", "Ge", "Ge", "Ge", "Ge", "Ge", "Ge", "Ge", "Ge", "Ge", "Ge", "Ge", "Ge", "Ge", "Ge", "Ge", "Ge", "Si", "Ge", "Ge", "Ge", "Ge", "Ge", "Ge", "Ge", "Ge", "Ge", "Ge", "Ge", "Ge", "Ge", "Ge", "Ge"], "positions_A": [[0.004, 0.008, 0.691], [1.947, 7.756, 2.044], [1.967, 1.939, 3.381], [0.002, 1.931, 4.744], [0.004, 7.74, 6.189], [1.944, 0.024, 7.559], [1.944, 1.939, 8.907], [0.011, 1.937, 10.267], [0.024, 3.873, 0.664], [1.943, 3.882, 2.037], [1.944, 5.82, 3.403], [0.031, 5.826, 4.774], [0.025, 3.896, 6.16], [1.967, 3.855, 7.538], [1.947, 5.819, 8.914], [7.742, 5.822, 10.293], [3.875, 0.003, 0.685], [5.811, 0.023, 2.03], [5.79, 1.919, 3.407], [3.874, 1.955, 4.767], [3.875, 0.006, 6.167], [5.814, 7.755, 7.576], [5.816, 1.92, 8.933], [3.87, 1.933, 10.272], [3.856, 3.877, 0.659], [5.816, 3.854, 2.023], [5.815, 5.84, 3.431], [3.848, 5.802, 4.793], [3.855, 3.872, 6.14], [5.789, 3.883, 7.554], [5.812, 5.839, 8.94], [3.896, 5.826, 10.298], [0.004, 0.008, 11.643], [1.947, 7.756, 12.996], [1.967, 1.939, 14.334], [0.002, 1.931, 15.697], [0.024, 3.873, 11.617], [1.943, 3.882, 12.99], [1.944, 5.82, 14.356], [0.031, 5.826, 15.727], [3.875, 0.003, 11.638], [5.811, 0.023, 12.983], [5.79, 1.919, 14.359], [3.874, 1.955, 15.719], [3.856, 3.877, 11.612], [5.816, 3.854, 12.975], [5.815, 5.84, 14.383], [3.848, 5.802, 15.746], [7.758, 7.758, 17.149], [1.912, 0.0, 18.565], [1.936, 1.935, 20.022], [0.0, 1.939, 21.467], [0.0, 0.0, 22.907], [1.939, 0.0, 24.347], [1.935, 1.936, 25.792], [7.758, 1.912, 27.249], [0.0, 3.879, 17.149], [1.939, 3.879, 18.589], [1.936, 5.824, 20.022], [0.0, 5.819, 21.467], [0.0, 3.879, 22.906], [1.935, 3.879, 24.352], [1.935, 5.822, 25.792], [0.0, 5.846, 27.249], [3.879, 0.0, 17.149], [5.846, 7.758, 18.565], [5.822, 1.935, 20.022], [3.879, 1.935, 21.462], [3.879, 7.758, 22.908], [5.819, 0.0, 24.347], [5.824, 1.936, 25.792], [3.879, 1.939, 27.225], [3.879, 3.879, 17.149], [5.819, 3.879, 18.589], [5.822, 5.824, 20.022], [3.879, 5.823, 21.462], [3.879, 3.879, 22.907], [5.823, 3.879, 24.352], [5.824, 5.822, 25.792], [3.879, 5.819, 27.225], [7.758, 7.758, 28.666], [1.912, 0.0, 30.082], [1.936, 1.935, 31.539], [0.0, 1.939, 32.984], [0.0, 3.879, 28.666], [1.939, 3.879, 30.106], [1.936, 5.824, 31.539], [0.0, 5.819, 32.984], [3.879, 0.0, 28.666], [5.846, 7.758, 30.082], [5.822, 1.935, 31.539], [3.879, 1.935, 32.979], [3.879, 3.879, 28.666], [5.819, 3.879, 30.106], [5.822, 5.824, 31.539], [3.879, 5.823, 32.979]]}, "superlattice_after_relaxing": {"cell_A": [[7.758, 0.0, 0.0], [0.0, 7.758, 0.0], [0.0, 0.0, 33.704]], "symbols": ["Si", "Si", "Si", "Ge", "Ge", "Si", "Si", "Si", "Si", "Si", "Si", "Si", "Ge", "Si", "Ge", "Si", "Si", "Si", "Si", "Si", "Ge", "Si", "Si", "Si", "Si", "Ge", "Ge", "Si", "Si", "Ge", "Si", "Si", "Si", "Si", "Si", "Ge", "Si", "Si", "Si", "Si", "Si", "Si", "Si", "Si", "Si", "Ge", "Ge", "Si", "Si", "Ge", "Ge", "Ge", "Ge", "Ge", "Ge", "Ge", "Ge", "Ge", "Ge", "Ge", "Ge", "Ge", "Ge", "Ge", "Ge", "Ge", "Ge", "Ge", "Ge", "Ge", "Ge", "Ge", "Ge", "Ge", "Ge", "Ge", "Ge", "Ge", "Ge", "Ge", "Si", "Ge", "Ge", "Ge", "Ge", "Ge", "Ge", "Ge", "Ge", "Ge", "Ge", "Ge", "Ge", "Ge", "Ge", "Ge"], "positions_A": [[0.003, 0.004, 0.712], [1.951, 7.755, 2.049], [1.971, 1.939, 3.385], [0.0, 1.932, 4.742], [0.003, 7.742, 6.195], [1.945, 0.025, 7.567], [1.946, 1.941, 8.915], [0.011, 1.939, 10.27], [0.031, 3.877, 0.68], [1.948, 3.884, 2.045], [1.946, 5.821, 3.411], [0.032, 5.827, 4.779], [0.025, 3.896, 6.164], [1.969, 3.854, 7.542], [1.949, 5.818, 8.92], [7.742, 5.821, 10.297], [3.875, -0.003, 0.689], [5.806, 0.018, 2.034], [5.785, 1.921, 3.402], [3.876, 1.956, 4.771], [3.877, 0.008, 6.174], [5.813, 7.756, 7.586], [5.814, 1.921, 8.942], [3.869, 1.935, 10.283], [3.848, 3.883, 0.655], [5.81, 3.861, 2.016], [5.812, 5.839, 3.439], [3.847, 5.802, 4.803], [3.855, 3.871, 6.145], [5.788, 3.883, 7.562], [5.811, 5.839, 8.949], [3.896, 5.825, 10.31], [0.006, 0.009, 11.638], [1.941, 7.756, 12.998], [1.958, 1.936, 14.339], [0.007, 1.906, 15.733], [0.024, 3.872, 11.621], [1.937, 3.883, 12.999], [1.935, 5.823, 14.36], [0.031, 5.848, 15.753], [3.874, 0.005, 11.645], [5.818, 0.027, 12.977], [5.8, 1.908, 14.369], [3.872, 1.933, 15.706], [3.856, 3.876, 11.629], [5.822, 3.852, 12.99], [5.825, 5.852, 14.383], [3.85, 5.824, 15.725], [7.772, 7.735, 17.14], [1.919, 0.0, 18.559], [1.937, 1.937, 20.009], [-0.004, 1.94, 21.449], [-0.001, -0.001, 22.893], [1.938, 0.0, 24.339], [1.934, 1.936, 25.79], [7.757, 1.913, 27.249], [0.005, 3.901, 17.129], [1.946, 3.877, 18.569], [1.943, 5.82, 20.008], [-0.001, 5.818, 21.447], [-0.002, 3.879, 22.893], [1.934, 3.878, 24.345], [1.934, 5.822, 25.789], [-0.002, 5.845, 27.249], [3.867, 0.002, 17.111], [5.84, 7.752, 18.534], [5.821, 1.934, 19.991], [3.883, 1.935, 21.446], [3.88, 7.76, 22.898], [5.82, -0.0, 24.341], [5.824, 1.937, 25.79], [3.88, 1.941, 27.227], [3.874, 3.875, 17.1], [5.812, 3.883, 18.558], [5.815, 5.823, 20.001], [3.881, 5.822, 21.454], [3.881, 3.877, 22.899], [5.824, 3.879, 24.346], [5.824, 5.821, 25.788], [3.88, 5.818, 27.226], [7.754, 7.758, 28.664], [1.909, -0.001, 30.076], [1.933, 1.926, 31.536], [0.01, 1.933, 33.006], [-0.001, 3.879, 28.671], [1.936, 3.881, 30.116], [1.93, 5.833, 31.543], [0.005, 5.827, 33.014], [3.882, -0.001, 28.669], [5.849, 7.759, 30.093], [5.825, 1.934, 31.557], [3.868, 1.929, 32.99], [3.88, 3.88, 28.675], [5.821, 3.878, 30.12], [5.828, 5.825, 31.553], [3.874, 5.831, 32.985]]}, "run_times": ["r²SCAN+rVV10 relaxation of a strained layer in VASP, 2 runs (32 atoms): 1,095 to 2,057 s each on 16 vCPUs (AMD EPYC, Intel Xeon).", "r²SCAN and HSE06 levels of a strained layer in VASP, 2 runs (32 atoms): 1,542 to 3,144 s each on 16 vCPUs (AMD EPYC, Intel Xeon).", "r²SCAN levels of a strained layer, without and with spin–orbit coupling, in VASP, 2 runs (32 atoms): 342 to 1,175 s each on 16 vCPUs (AMD EPYC, Intel Xeon).", "r²SCAN relaxation of the superlattice in VASP (96 atoms): 861 s on 60 vCPUs (AMD EPYC)."]}